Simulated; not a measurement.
{"formula": "C9H12O8Zn", "space_group": "P-1", "property": "electric field gradients and quadrupole couplings", "method": {"name": "r²SCAN+rVV10", "program": "dft", "known_error": "In our tests on 74 crystals, 83 quadrupole couplings of various elements lay typically 10% from the measured ones, and within 25% four times in five, though small ones can be far off."}, "notes": ["The gradients are for atoms at rest. Vzz is the tensor's principal value of largest size. A coupling is the size of eQVzz/h, for the isotope's tabulated quadrupole moment Q (Stone, IAEA, INDC(NDS)-0833, 2021). A site's number counts its element's sites in the structure's order.", "Our tests had no ²H. Where water or a CH₃, NH₃ or NH₄ group turns, a measured coupling is an average, and can be far smaller.", "The remaining notes are on the crystal's structure and ground state.", "The gap in r²SCAN+rVV10 is typically 20 to 30% too narrow, by our tests."], "caution": "Some of these results are doubtful; see the notes after them.", "structure": {"cell": {"a": 7.483, "b": 8.412, "c": 9.613, "alpha": 112.22, "beta": 91.31, "gamma": 102.51}, "sites": [["Zn", "2i", 0.0944, 0.3952, 0.1149], ["H", "2i", 0.1284, 0.3673, 0.5445], ["H", "2i", 0.1784, 0.9045, 0.0086], ["H", "2i", 0.1715, 0.6925, 0.6141], ["H", "2i", 0.2321, 0.0051, 0.7324], ["H", "2i", 0.2625, 0.7446, 0.917], ["H", "2i", 0.3121, 0.9121, 0.2681], ["H", "2i", 0.3578, 0.5959, 0.5421], ["H", "2i", 0.3737, 0.6605, 0.2797], ["H", "2i", 0.404, 0.8128, 0.6884], ["H", "2i", 0.4507, 0.5116, 0.1579], ["H", "2i", 0.4327, 0.237, 0.0735], ["H", "2i", 0.454, 0.6739, 0.0272], ["C", "2i", 0.12, 0.306, 0.7981], ["C", "2i", 0.1752, 0.2504, 0.5321], ["C", "2i", 0.1802, 0.1984, 0.6525], ["C", "2i", 0.2214, 0.2056, 0.2651], ["C", "2i", 0.2259, 0.1485, 0.3942], ["C", "2i", 0.2334, 0.0439, 0.637], ["C", "2i", 0.2762, -0.0069, 0.3764], ["C", "2i", 0.278, 0.9399, 0.4973], ["C", "2i", 0.3132, 0.7185, 0.587], ["O", "2i", 0.0222, 0.4081, 0.7931], ["O", "2i", 0.1506, 0.7895, 0.9222], ["O", "2i", 0.1754, 0.35, 0.2911], ["O", "2i", 0.1704, 0.2846, 0.9149], ["O", "2i", 0.2648, 0.1129, 0.1397], ["O", "2i", 0.3244, 0.7839, 0.4692], ["O", "2i", 0.3692, 0.5929, 0.1711], ["O", "2i", 0.4568, 0.6736, 0.9253]], "relaxed_in": "r²SCAN+rVV10", "starting_structure": "a measured one from the Crystallography Open Database"}, "values": {"sites": {"Zn": {"Vzz_1e21_V_per_m2": -3.11, "asymmetry": 0.39, "Vzz_axis": "at 20° to its shortest bond (to O)", "isotope": "67Zn", "quadrupole_coupling_size_MHz": 9.17, "highest_NQR_line_MHz": 2.67}, "H1": {"Vzz_1e21_V_per_m2": 2.91, "asymmetry": 0.03, "isotope": "2H", "quadrupole_coupling_size_MHz": 0.201, "highest_NQR_line_MHz": 0.152}, "H2": {"Vzz_1e21_V_per_m2": 3.32, "asymmetry": 0.12, "isotope": "2H", "quadrupole_coupling_size_MHz": 0.229, "highest_NQR_line_MHz": 0.179}, "H3": {"Vzz_1e21_V_per_m2": 2.64, "asymmetry": 0.09, "isotope": "2H", "quadrupole_coupling_size_MHz": 0.183, "highest_NQR_line_MHz": 0.141}, "H4": {"Vzz_1e21_V_per_m2": 2.84, "asymmetry": 0.07, "isotope": "2H", "quadrupole_coupling_size_MHz": 0.196, "highest_NQR_line_MHz": 0.15}, "H5": {"Vzz_1e21_V_per_m2": 3.13, "asymmetry": 0.12, "isotope": "2H", "quadrupole_coupling_size_MHz": 0.216, "highest_NQR_line_MHz": 0.169}, "H6": {"Vzz_1e21_V_per_m2": 2.87, "asymmetry": 0.06, "isotope": "2H", "quadrupole_coupling_size_MHz": 0.198, "highest_NQR_line_MHz": 0.151}, "H7": {"Vzz_1e21_V_per_m2": 2.79, "asymmetry": 0.1, "isotope": "2H", "quadrupole_coupling_size_MHz": 0.193, "highest_NQR_line_MHz": 0.15}, "H8": {"Vzz_1e21_V_per_m2": 3.55, "asymmetry": 0.1, "isotope": "2H", "quadrupole_coupling_size_MHz": 0.246, "highest_NQR_line_MHz": 0.191}, "H9": {"Vzz_1e21_V_per_m2": 2.69, "asymmetry": 0.08, "isotope": "2H", "quadrupole_coupling_size_MHz": 0.186, "highest_NQR_line_MHz": 0.143}, "H10": {"Vzz_1e21_V_per_m2": 3.17, "asymmetry": 0.1, "isotope": "2H", "quadrupole_coupling_size_MHz": 0.219, "highest_NQR_line_MHz": 0.17}, "H11": {"Vzz_1e21_V_per_m2": 3.21, "asymmetry": 0.09, "isotope": "2H", "quadrupole_coupling_size_MHz": 0.222, "highest_NQR_line_MHz": 0.171}, "H12": {"Vzz_1e21_V_per_m2": 3.52, "asymmetry": 0.07, "isotope": "2H", "quadrupole_coupling_size_MHz": 0.243, "highest_NQR_line_MHz": 0.187}, "C1": {"Vzz_1e21_V_per_m2": 3.67, "asymmetry": 0.53}, "C2": {"Vzz_1e21_V_per_m2": 3.12, "asymmetry": 0.08}, "C3": {"Vzz_1e21_V_per_m2": 2.4, "asymmetry": 0.55}, "C4": {"Vzz_1e21_V_per_m2": 3.82, "asymmetry": 0.38}, "C5": {"Vzz_1e21_V_per_m2": 2.39, "asymmetry": 0.46}, "C6": {"Vzz_1e21_V_per_m2": 2.47, "asymmetry": 0.18}, "C7": {"Vzz_1e21_V_per_m2": 2.52, "asymmetry": 0.18}, "C8": {"Vzz_1e21_V_per_m2": -3.48, "asymmetry": 0.22}, "C9": {"Vzz_1e21_V_per_m2": 4.88, "asymmetry": 0.05}, "O1": {"Vzz_1e21_V_per_m2": -13.0, "asymmetry": 0.84, "isotope": "17O", "quadrupole_coupling_size_MHz": 8.04, "highest_NQR_line_MHz": 2.19}, "O2": {"Vzz_1e21_V_per_m2": -12.8, "asymmetry": 0.69, "isotope": "17O", "quadrupole_coupling_size_MHz": 7.91, "highest_NQR_line_MHz": 2.2}, "O3": {"Vzz_1e21_V_per_m2": -11.0, "asymmetry": 0.87, "isotope": "17O", "quadrupole_coupling_size_MHz": 6.8, "highest_NQR_line_MHz": 1.84}, "O4": {"Vzz_1e21_V_per_m2": -10.7, "asymmetry": 0.97, "isotope": "17O", "quadrupole_coupling_size_MHz": 6.63, "highest_NQR_line_MHz": 1.76}, "O5": {"Vzz_1e21_V_per_m2": -13.3, "asymmetry": 0.52, "isotope": "17O", "quadrupole_coupling_size_MHz": 8.25, "highest_NQR_line_MHz": 2.36}, "O6": {"Vzz_1e21_V_per_m2": 17.0, "asymmetry": 0.83, "isotope": "17O", "quadrupole_coupling_size_MHz": 10.5, "highest_NQR_line_MHz": 2.87}, "O7": {"Vzz_1e21_V_per_m2": -11.5, "asymmetry": 0.94, "isotope": "17O", "quadrupole_coupling_size_MHz": 7.1, "highest_NQR_line_MHz": 1.9}, "O8": {"Vzz_1e21_V_per_m2": -11.5, "asymmetry": 0.98, "isotope": "17O", "quadrupole_coupling_size_MHz": 7.1, "highest_NQR_line_MHz": 1.89}}}, "ground_state": {"method": "r²SCAN+rVV10", "program": "dft", "energy_above_hull_meV_per_atom": 140, "magnetic_order": "none"}, "notes_on_the_results": {"notes": ["Where the asymmetry is near 1, Vzz's sign and axis say little."]}, "run_times": {"this_property": ["r²SCAN+rVV10 single point with electric field gradients (60 atoms, 80 k-points): 29 s on 16 vCPUs (AMD EPYC)."]}}